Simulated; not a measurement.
{"formula": "Pt3CuGa", "space_group": "C2/c", "property": "plasma frequency and Fermi velocity", "method": {"name": "r²SCAN", "program": "The DFT code and BoltzTraP2 26.3.1", "known_error": "In our tests on 28 metals, its plasma frequencies missed the measured ones by 13% in the median and were mostly too high, most of all in the magnets Fe and FeSn, at 1.7 and 2.6 times the measured."}, "notes": ["BoltzTraP2 interpolated the bands from 3143 irreducible k-points. The sums over the Fermi surface are at 300 K, without spin–orbit coupling. The plasma frequency is Drude's, unscreened. All electrons are taken to have one mean free path λ, which isn't calculated. Correlations that make electrons heavier are left out."], "values": {"plasma_frequency_eV": 5.24, "rms_fermi_velocity_1e5_m_per_s": 6.02, "resistivity_times_mean_free_path_1e-16_ohm_m2": 11.9, "lowest_plasma_frequency_eV": 4.38, "highest_plasma_frequency_eV": 6.05, "resistivity_times_mean_free_path_along_best_axis_1e-16_ohm_m2": 9.61, "resistivity_times_mean_free_path_along_worst_axis_1e-16_ohm_m2": 16.1}, "structure": {"cell": {"a": 4.356, "b": 15.272, "c": 4.361, "beta": 99.89}, "sites": [["Pt", "4e", 0, 0.0588, 0.25], ["Pt", "4e", 0, 0.2496, 0.25], ["Pt", "4e", 0, 0.4387, 0.25], ["Cu", "4e", 0, 0.8493, 0.25], ["Ga", "4e", 0, 0.6517, 0.25]], "relaxed_in": "r²SCAN", "starting_structure": "a calculated one from the Alexandria database"}, "ground_state": {"method": "r²SCAN", "program": "dft", "energy_above_hull_meV_per_atom": 49, "magnetic_order": "none"}, "notes_on_the_results": {"notes": ["The plasma frequency is 6.05 eV at 17° from a, 5.16 at 17° from the normal to the ab plane and 4.38 along b, with a root mean square of 5.24. On their own k-mesh, these sums have 0.42 states per eV and atom at the Fermi level.", "The resistivity times λ is 9.61 × 10⁻¹⁶ Ω m² at 6° from a, 11.6 at 6° from the normal to the ab plane and 16.1 along b, with a harmonic mean of 11.9."]}, "run_times": {"this_property": ["r²SCAN single point with band energies, 11 runs (10 atoms, 336 k-points): from 13 s (bands at 320 k-points) to 31 s (bands at 575 k-points) on 16 vCPUs, summing to 3.6 min.", "BoltzTraP2, band interpolation and Boltzmann transport, 4 runs (10 atoms, 8 bands): from 9 s (424 irreducible k-points) to 64 s (3,143 irreducible k-points) on 4 vCPUs (AMD EPYC), summing to 96 s.", "Together these used 64 vCPU-minutes."]}}